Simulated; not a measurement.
{"formula": "Si", "crystal": "Si", "space_group": "Fd-3m", "property": "how much a point defect lowers the lattice thermal conductivity", "of": {"defect": "Al between the atoms", "charge": 1, "unpaired_electrons": 0, "masses_amu": {"Al": 27.0}, "1e20_per_cm3_as_percent_of_the_atoms": 0.2}, "series": ["Defects between the atoms in Si, at a charge of +1, as scatterers of heat", "Al between the atoms in Si, at each charge, as a scatterer of heat", "Al between the atoms in different crystals, at a charge of +1, as a scatterer of heat"], "method": {"programs": "VASP 6.6.1 for the forces, phono3py 4.13 for three-phonon scattering and the Boltzmann equation, FourPhonon 1.3 for four-phonon scattering, and our own scripts for the sum over the three lowest branches, isotope scattering (by Tamura's formula), relaxations, force constants and T-matrix", "steps": ["The defect's spin and starting structure were taken from a separate search of ours in VASP, among several structures. By that search's energies in r²SCAN, set against HSE06's band edges, this is its stable charge for Fermi levels from 0.24 to 1.11 eV above the valence-band top, in a gap of 1.14 eV.", "It was relaxed in r²SCAN in supercells of 64 and 216 sites, and from r²SCAN's structure in HSE06 and in PBEsol in 64, each at that method's own lattice constants, in a uniform background charge. Since one k-point can distort a defect in the small supercell, r²SCAN relaxed it there with 4 symmetric ones, and the force that one alone then leaves was taken out of the other two methods' relaxations. Its distances and stretching constants are given for the large supercell in r²SCAN, and for the small one in the other two.", "In each of those, force constants were calculated for the guest and its first neighbours, and for any far-moved or spin-bearing atoms and their neighbours, by moves of ±0.02 Å, with symmetry used for equivalent atoms. HSE06 and PBEsol take the change from the small supercell to the large one from r²SCAN. Further out, to about 11 Å, the change in the force constants comes from the defect's strain and the pure crystal's third-order constants.", "Each phonon's rate of scattering is the T-matrix's, which holds to all orders for one defect in an endless crystal (after Mingo and others, 2010). It's averaged over the defect's orientations, multiplied by the concentration, and added to the phonon's other rates. A rate that is given for a frequency is a weighted mean over the phonons within about 12% of it, each scaled to it as the fourth power (or within about 20% and as the square, for the pure crystal's). So near a sharp resonance it can be far from the rate at that very frequency. Mass and bonds interfere, so their separate parts don't add up to the whole. A resonance here is a frequency at which one scattering channel's phase shift rises through an odd multiple of π/2, where that channel scatters as strongly as it can. It may be sharp or very broad, and is counted only if the shift goes on by at least 0.1π before it falls back. The shifts are found with the crystal's spectrum smoothed over about 0.2% of its highest frequency, so a resonance that needs a sharper feature of that spectrum, such as a flat band's edge, isn't counted. In 200 tests on coarser grids of frequencies and wavevectors, 96% gave the same result within 3%. In the others the lowest resonance moved by up to 60%, or was found on only one grid.", "The pure crystal was relaxed in each method, at 0 K and with no thermal expansion. HSE06's was relaxed in r²SCAN with the hybrid's change in the forces and stress added, as found in a supercell of 64 atoms.", "Its harmonic force constants come from moving each atom by ±0.02 Å, in r²SCAN in a supercell of 216 atoms. HSE06's and PBEsol's are those, plus the method's own difference from r²SCAN in 64 atoms. Each supercell has one k-point, away from Γ, and a cutoff of 420 eV.", "Its third- and fourth-order constants were fitted to the forces in small, randomly shaken supercells, in r²SCAN and in PBEsol. HSE06 has no fit of its own. It takes r²SCAN's, with the third order multiplied by 1.02, the ratio of the two methods' cubic forces in one shaken supercell.", "The conductivity is the lattice's alone, with three-phonon, four-phonon and natural isotope scattering, and is a mean over directions unless one is named. Relaxation times were summed over a mesh of 29,791 wavevectors, except in the three lowest branches, which our own script summed over 6,000 distinct ones that crowd towards Γ. There the three- and four-phonon rates are interpolated, with the three-phonon ones near Γ calculated on meshes two and four times as fine. For longer waves than were calculated, both are taken to fall as the square of the frequency. What the full solution of the Boltzmann equation adds to the relaxation times' result was taken from a mesh of 9,261 wavevectors, and the tunnelling between branches was added."], "known_error": "This method missed our pass mark against measurements at 300 K. For 11 impurities that give few free carriers, r²SCAN's added thermal resistivity is typically off by a factor of 1.6, either way, where the mark was 1.5. The worst three are off by 2.5 to 3, and the conductivity itself typically by 22%. Of 21 pairs of their samples that differ clearly, 15 are in the right order. A twelfth impurity gave no result. No interstitial is in that check. It's much worse for dopants that give free carriers. For five in Si, 3C-SiC and GaN, the measured added resistivity is typically four times r²SCAN's, and can be far more, probably because the carriers' own scattering is left out. So these values aren't those of a crystal with that many free carriers. The change in the force constants is cut off beyond the nearest atoms, in every method alike. Against r²SCAN's own forces for a frozen sound wave, on ten dopants, that put the bonds' part of the scattering off by about 10% in the middle of the acoustic band, and by a typical factor of 1.5 (2.7 at worst) at the lowest frequencies tested, either way. Against published calculations of 12 defects, r²SCAN's added resistivity is within 40% for nine. For three shallow dopants it's about two to four times smaller than theirs, which we haven't explained."}, "results": {"r²SCAN": {"mean_conductivity_at_300_K_without_free_carriers_W_per_m_K": {"pure": 159, "1e17 per cm³": 159, "1e18 per cm³": 157, "1e19 per cm³": 146, "1e20 per cm³": 101, "1e21 per cm³": 46.6}, "defects_per_cm3_that_lower_it_by": {"a tenth": 1.3e+19, "half": 2.3e+20}, "with_1e20_defects_per_cm3": {"fall_at_300_K_percent": 36, "added_thermal_resistivity_at_300_K_m_K_per_kW": 3.6, "conductivity_at_300_K_with_part_of_the_scattering_W_per_m_K": {"the change of the bonds alone, as if the guest had no mass": 119}, "other_conductivities_W_per_m_K": {"at 200 K": {"pure": 285, "with_defects": 160}, "at 400 K": {"pure": 110, "with_defects": 76.0}, "at 600 K": {"pure": 67.1, "with_defects": 51.1}, "with boundaries that limit free paths to 20 nm, at 300 K": {"pure": 17.9, "with_defects": 14.0}, "with boundaries that limit free paths to 100 nm, at 300 K": {"pure": 46.2, "with_defects": 29.1}, "with boundaries that limit free paths to 1000 nm, at 300 K": {"pure": 95.0, "with_defects": 52.6}}, "below_which_half_of_the_heat_is_carried_by_relaxation_times_at_300_K": {"frequency_THz": {"pure": 3.1}, "free_path_nm": {"pure": 370}}, "mean_scattering_rates_of_phonons_at_300_K_per_ns": {"1 THz": {"by_the_defects": 0.044, "by_their_bonds_alone": 0.015, "in_the_pure_crystal": 0.95}, "1.5 THz": {"by_the_defects": 0.27, "by_their_bonds_alone": 0.08, "in_the_pure_crystal": 2.5}, "2 THz": {"by_the_defects": 1.2, "by_their_bonds_alone": 0.3, "in_the_pure_crystal": 5.5}, "3 THz": {"by_the_defects": 24, "by_their_bonds_alone": 4.0, "in_the_pure_crystal": 14}, "4 THz": {"by_the_defects": 77, "by_their_bonds_alone": 36, "in_the_pure_crystal": 41}, "6 THz": {"by_the_defects": 53, "by_their_bonds_alone": 42, "in_the_pure_crystal": 53}}}, "lowest_resonance": {"frequency_THz": 7.1}, "the_guest's_neighbours": [{"to": "4 Si", "distance_Å": 2.48, "stretching_constant_eV_per_Å2": 5.2}, {"to": "3 Si", "distance_Å": 2.75, "stretching_constant_eV_per_Å2": 1.9}, {"to": "3 Si", "distance_Å": 2.77, "stretching_constant_eV_per_Å2": 1.9}], "principal_stiffnesses_against_moving_that_atom_alone_eV_per_Å2": {"Al": [8.2, 8.2, 8.2]}}, "HSE06": {"mean_conductivity_at_300_K_without_free_carriers_W_per_m_K": {"pure": 167, "1e17 per cm³": 167, "1e18 per cm³": 166, "1e19 per cm³": 153, "1e20 per cm³": 106, "1e21 per cm³": 49.0}, "defects_per_cm3_that_lower_it_by": {"a tenth": 1.2e+19, "half": 2.3e+20}, "with_1e20_defects_per_cm3": {"fall_at_300_K_percent": 37, "added_thermal_resistivity_at_300_K_m_K_per_kW": 3.5, "conductivity_at_300_K_with_part_of_the_scattering_W_per_m_K": {"the change of the bonds alone, as if the guest had no mass": 124}, "other_conductivities_W_per_m_K": {"at 200 K": {"pure": 302, "with_defects": 169}, "at 400 K": {"pure": 116, "with_defects": 79.7}, "at 600 K": {"pure": 70.9, "with_defects": 53.7}, "with boundaries that limit free paths to 20 nm, at 300 K": {"pure": 18.1, "with_defects": 14.1}, "with boundaries that limit free paths to 100 nm, at 300 K": {"pure": 46.6, "with_defects": 29.0}, "with boundaries that limit free paths to 1000 nm, at 300 K": {"pure": 97.0, "with_defects": 52.9}}, "below_which_half_of_the_heat_is_carried_by_relaxation_times_at_300_K": {"frequency_THz": {"pure": 3.0}, "free_path_nm": {"pure": 440}}, "mean_scattering_rates_of_phonons_at_300_K_per_ns": {"1 THz": {"by_the_defects": 0.044, "by_their_bonds_alone": 0.015, "in_the_pure_crystal": 0.88}, "1.5 THz": {"by_the_defects": 0.27, "by_their_bonds_alone": 0.082, "in_the_pure_crystal": 2.3}, "2 THz": {"by_the_defects": 1.2, "by_their_bonds_alone": 0.31, "in_the_pure_crystal": 5.0}, "3 THz": {"by_the_defects": 25, "by_their_bonds_alone": 4.1, "in_the_pure_crystal": 13}, "4 THz": {"by_the_defects": 77, "by_their_bonds_alone": 37, "in_the_pure_crystal": 39}, "6 THz": {"by_the_defects": 58, "by_their_bonds_alone": 47, "in_the_pure_crystal": 56}}}, "lowest_resonance": {"frequency_THz": 7.1}, "the_guest's_neighbours": [{"to": "4 Si", "distance_Å": 2.48, "stretching_constant_eV_per_Å2": 5.3}, {"to": "6 Si", "distance_Å": 2.75, "stretching_constant_eV_per_Å2": 2.0}], "principal_stiffnesses_against_moving_that_atom_alone_eV_per_Å2": {"Al": [8.1, 8.1, 8.1]}}, "PBEsol": {"mean_conductivity_at_300_K_without_free_carriers_W_per_m_K": {"pure": 127, "1e17 per cm³": 127, "1e18 per cm³": 126, "1e19 per cm³": 118, "1e20 per cm³": 84.7, "1e21 per cm³": 40.1}, "defects_per_cm3_that_lower_it_by": {"a tenth": 1.5e+19, "half": 2.8e+20}, "with_1e20_defects_per_cm3": {"fall_at_300_K_percent": 33, "added_thermal_resistivity_at_300_K_m_K_per_kW": 3.9, "conductivity_at_300_K_with_part_of_the_scattering_W_per_m_K": {"the change of the bonds alone, as if the guest had no mass": 97.8}, "other_conductivities_W_per_m_K": {"at 200 K": {"pure": 231, "with_defects": 135}, "at 400 K": {"pure": 87.3, "with_defects": 62.9}, "at 600 K": {"pure": 52.9, "with_defects": 41.9}, "with boundaries that limit free paths to 20 nm, at 300 K": {"pure": 15.3, "with_defects": 12.0}, "with boundaries that limit free paths to 100 nm, at 300 K": {"pure": 36.2, "with_defects": 23.6}, "with boundaries that limit free paths to 1000 nm, at 300 K": {"pure": 73.1, "with_defects": 42.8}}, "below_which_half_of_the_heat_is_carried_by_relaxation_times_at_300_K": {"frequency_THz": {"pure": 2.6}, "free_path_nm": {"pure": 540}}, "mean_scattering_rates_of_phonons_at_300_K_per_ns": {"1 THz": {"by_the_defects": 0.063, "by_their_bonds_alone": 0.025, "in_the_pure_crystal": 1.1}, "1.5 THz": {"by_the_defects": 0.4, "by_their_bonds_alone": 0.13, "in_the_pure_crystal": 2.8}, "2 THz": {"by_the_defects": 1.9, "by_their_bonds_alone": 0.55, "in_the_pure_crystal": 6.3}, "3 THz": {"by_the_defects": 66, "by_their_bonds_alone": 20, "in_the_pure_crystal": 21}, "4 THz": {"by_the_defects": 63, "by_their_bonds_alone": 50, "in_the_pure_crystal": 66}, "6 THz": {"by_the_defects": 53, "by_their_bonds_alone": 53, "in_the_pure_crystal": 84}}}, "lowest_resonance": {"frequency_THz": 6.8}, "the_guest's_neighbours": [{"to": "4 Si", "distance_Å": 2.48, "stretching_constant_eV_per_Å2": 5.0}, {"to": "6 Si", "distance_Å": 2.75, "stretching_constant_eV_per_Å2": 1.9}], "principal_stiffnesses_against_moving_that_atom_alone_eV_per_Å2": {"Al": [8.0, 8.0, 8.0]}}}, "agreement": "At 300 K, 1e20 of these defects per cm³ lower the mean conductivity by 36% in r²SCAN, 37% in HSE06 and 33% in PBEsol. So the methods agree closely on the added resistivity, whose largest value is 1.14 times the smallest. The lowest resonance is at 7.1 THz in r²SCAN, 7.1 THz in HSE06 and 6.8 THz in PBEsol.", "structure": {"host": {"cell_in_Å": {"r²SCAN": {"a": 5.44}, "HSE06": {"a": 5.432}, "PBEsol": {"a": 5.436}}, "sites_in_r²SCAN": [["Si", "8a", 0.125, 0.125, 0.125]], "origin_choice": 2, "starting_structure": "a measured one from the Crystallography Open Database"}, "the_guest's_place_in_r²SCAN_as_fractions_of_the_cell": [0.876, 0.374, 0.874], "nearby_atoms_in_r²SCAN_in_Å_from_the_guest_with_x_along_a_and_y_in_the_plane_of_a_and_b": [["Al", 0.0, 0.0, 0.0], ["Si", 1.43, -1.43, 1.44], ["Si", 1.43, 1.44, -1.43], ["Si", -1.44, -1.43, -1.43], ["Si", -1.43, 1.43, 1.43], ["Si", 2.75, 0.01, 0.01], ["Si", -0.01, -2.75, 0.01], ["Si", -0.01, 0.01, -2.75], ["Si", 0.0, 0.0, 2.77], ["Si", 0.0, 2.77, 0.0], ["Si", -2.77, 0.0, 0.0]]}, "notes": {"on all the methods": ["These values are for this defect alone, spread at random, with no clusters or precipitates. The higher concentrations may be far more than the crystal can dissolve.", "A charged defect comes with free carriers or with other defects that balance its charge, and their own scattering is left out, as is any heat that carriers conduct. For a shallow dopant, the free carriers can scatter more than the dopant does.", "Spin–orbit coupling is left out.", "In r²SCAN, the added resistivity at 1e20 per cm³ changes by 1.9% without the finest mesh of wavevectors, by relaxation times.", "In the small supercell, one k-point leaves a force of up to 0.22 eV/Å in r²SCAN on the structure that was relaxed with several. So the defect feels its periodic images strongly there, and the other methods' differences from r²SCAN are less sure.", "The pure crystal's own force constants and scattering rates were calculated once beforehand, in 83 core-hours, which the runs below leave out.", "VASP prints its BRMIX warning once in a charged cell's first, rough run, since that starts from neutral atoms' density. That one is harmless."]}, "run_times": ["r²SCAN relaxation in VASP, 2 runs (65 to 217 atoms): 289 to 488 s each on 32 vCPUs (AMD EPYC, Intel Xeon).", "r²SCAN relaxation in VASP (65 atoms): 47 s on 16 vCPUs (AMD EPYC).", "r²SCAN force constants in VASP (65 atoms): 414 s on 16 vCPUs (AMD EPYC).", "the change in the force constants, and the supercell's stability, 4 runs: 1 to 2 s each on 4 vCPUs (AMD EPYC).", "r²SCAN force constants in VASP, 3 runs (217 atoms): 855 to 1,444 s each on 32 vCPUs (AMD EPYC, Intel Xeon).", "the T-matrix, and the Boltzmann equation in phono3py, 3 runs: 330 to 347 s each on 16 vCPUs (AMD EPYC).", "the scattering's phase shifts, for any resonances, 3 runs: 58 to 62 s each on 16 vCPUs (AMD EPYC).", "HSE06 relaxation in VASP (65 atoms): 279 s on 16 vCPUs (AMD EPYC).", "HSE06 force constants in VASP (65 atoms): 1,672 s on 16 vCPUs (AMD EPYC).", "PBEsol relaxation in VASP (65 atoms): 52 s on 16 vCPUs (AMD EPYC).", "PBEsol force constants in VASP (65 atoms): 164 s on 16 vCPUs (Intel Xeon)."]}